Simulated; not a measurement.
{"formula": "Fe(CO3)2", "space_group": "P-3", "property": "one free layer's structure and bands, and the energy to peel it off the crystal", "method": {"name": "r²SCAN+U+rVV10 (U = 2.5 eV on Fe)", "program": "dft", "known_error": "Layers with moments or a Hubbard U are all but untested against measurement, and in our tests of r²SCAN+rVV10 on others its exfoliation energies lay within the wide scatter of measurements for three crystals and 35% under the one measurement for a fourth, and of gapless layers only graphene has been compared, whose work function it put 0.3 eV too low."}, "notes": ["The layer's gap and levels depend on the Hubbard U, and on the program: in our tests on three such layers, two programs' gaps differed by 0.03 to 0.5 eV.", "The layer's values leave out spin–orbit coupling.", "The free layer keeps the order of spins that it has within the crystal, though the crystal as a whole is antiferromagnetic, and no other was tried.", "The shortest contact between the crystal's layers is O–O.", "The layer was relaxed with about 14 Å of vacuum between its images, keeping its symmetry, and wasn't tested for distortions or unstable vibrations. Its cell is converged to about 0.3% by its stress, with any steps made between relaxations in fixed cells.", "The space group and the ground state are the bulk crystal's, as are the sizes of the errors in the later notes, though their warnings about the method hold for the layer too.", "The remaining notes are on the crystal's structure and ground state.", "r²SCAN+U+rVV10 can choose the wrong magnetic order, or give one to a crystal that really has none."], "caution": "Some of these results are doubtful; see the notes after them.", "structure": {"free_layer": {"layer_group_in_its_standard_setting": "p-3", "cell": {"a": 4.665, "b": 8.081, "gamma": 90.02}, "columns": ["element", "x", "y", "height_Å", "moment_within_its_sphere_μB"], "atoms": [["Fe", 0.0, 0.0, 0.0, 3.92], ["Fe", 0.5, 0.5, 0.0, 3.92], ["C", 0.0, 0.6666, -1.13, 0.01], ["C", 0.5, 0.1666, -1.13, 0.01], ["C", 0.0, 0.3334, 1.13, 0.01], ["C", 0.5, 0.8334, 1.13, 0.01], ["O", 0.3433, 0.0374, -1.138, -0.03], ["O", 0.3845, 0.3096, -1.138, -0.03], ["O", 0.8433, 0.5374, -1.138, -0.03], ["O", 0.8845, 0.8096, -1.138, -0.03], ["O", 0.2723, 0.653, -1.137, -0.03], ["O", 0.7723, 0.1529, -1.137, -0.03], ["O", 0.2277, 0.847, 1.137, -0.03], ["O", 0.7277, 0.3471, 1.137, -0.03], ["O", 0.1155, 0.1904, 1.138, -0.03], ["O", 0.1567, 0.4626, 1.138, -0.03], ["O", 0.6155, 0.6904, 1.138, -0.03], ["O", 0.6567, 0.9626, 1.138, -0.03]], "relaxed_in": "r²SCAN+U+rVV10 (U = 2.5 eV on Fe)"}, "bulk_crystal": {"cell": {"a": 4.655, "c": 4.909}, "sites": [["Fe", "1a", 0, 0, 0], ["C", "2d", "1/3", "2/3", 0.2308], ["O", "6g", 0.0727, 0.381, 0.2312]], "relaxed_in": "r²SCAN+U+rVV10 (U = 2.5 eV on Fe)", "starting_structure": "a calculated one from the Materials Project"}}, "values": {"exfoliation_energy_meV_per_Å2": 20.3, "exfoliation_energy_meV_per_atom": 42, "layer_band_gap_eV": 0.0, "layer_states_at_fermi_level_per_eV_per_atom": 0.2, "layer_band_overlap_eV": 0.52, "layer_gap_of_one_spin_eV": 2.64, "layer_work_function_eV": 7.82, "layer_magnetic_order": "ferromagnetic", "layer_net_moment_μB_per_formula_unit": 4.0, "layer_thickness_between_outermost_nuclei_Å": 2.28, "layer_strain_when_freed_percent": 0.2, "layer_spacing_in_the_crystal_Å": 4.91, "shortest_contact_between_layers_Å": 3.06}, "ground_state": {"method": "r²SCAN+U+rVV10", "program": "dft", "energy_above_hull_meV_per_atom": 100, "magnetic_order": "antiferromagnetic", "kind_of_order_is_decided_in_this_method": false}, "notes_on_the_results": {"notes": ["The layer's bands overlap only slightly, and the method makes gaps too narrow, so the real layer may have one.", "The layer is a half-metal, whose Fermi level lies in the gap of one spin.", "The cell given is the layer's magnetic one, with 2 times the area of its chemical cell.", "Its electrons with a Hubbard U keep the orbitals that they fill in the crystal.", "The remaining notes are on the crystal's structure and ground state.", "The crystal's relaxation moved far from the starting structure.", "The crystal's relaxation began in space group P-1 with 36 atoms in the primitive cell, and ended within 0.03 Å of the higher symmetry of space group P-3.", "The magnetic order is undecided, since the lowest states are too close to rank with confidence.", "The ground state's Fermi level lies about 0.4 eV below a gap of about 1.6 eV, with 2 holes between them for every 18 atoms.", "The crystal comes out as a metal with its U, which suits insulators: a U favours moments, and an order of charges or orbitals that would open a gap can be missed."]}, "run_times": {"this_property": ["r²SCAN+U+rVV10 single point, 8 runs (spin-polarised): from 42 s (18 atoms, 84 k-points, cell with vacuum) to 5.9 min (36 atoms, 588 k-points) on 16 vCPUs (AMD EPYC), summing to 33 min.", "r²SCAN+U+rVV10 relaxation in a fixed cell, 5 runs (18 atoms, 84 k-points, spin-polarised, cell with vacuum): from 58 s (4 steps) to 73 s (5 steps) on 16 vCPUs (AMD EPYC), summing to 5.4 min.", "r²SCAN+U+rVV10 single point with band energies, 5 runs (18 atoms, 84 k-points, spin-polarised, cell with vacuum): from 59 s (bands at 15 k-points) to 2.1 min (bands at 211 k-points) on 16 vCPUs (AMD EPYC), summing to 7.5 min.", "Together these used 12 vCPU-hours."]}}